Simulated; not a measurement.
{"formula": "Mg2SnGeN4", "space_group": "Pmn2_1", "property": "elastic stiffness", "method": {"name": "r²SCAN, from the stresses under strains of about 1% with the atoms relaxed, at 0 K", "program": "dft", "known_error": "In our tests of r²SCAN on semiconductors and insulators without moments, the bulk modulus was typically 6% from the measured one (167 crystals), and the shear modulus 4%, mostly too high (57)."}, "notes": ["The constants are the independent ones, in Voigt's notation, with x along a and y in the plane of a and b.", "The first three moduli are a polycrystal's, as Hill's means of Reuss's and Voigt's bounds, and they give the sound speeds and the Debye temperature. The hydrostatic bulk modulus is a single crystal's, in the limit of zero pressure. The minimum conductivity is Cahill's estimate of what vibrations alone would carry in the same solid fully disordered, at high temperature, and isn't the crystal's.", "An elastically stable crystal can still have unstable vibrations.", "The values leave out spin–orbit coupling.", "The remaining notes are on the crystal's structure and ground state.", "The gap in r²SCAN is typically 20 to 30% too narrow, by our tests."], "values": {"bulk_modulus_GPa": 148, "shear_modulus_GPa": 77.7, "young_modulus_GPa": 198, "poisson_ratio": 0.28, "elastically_stable": true, "elastic_constants_GPa": {"C11": 292, "C12": 93.9, "C13": 77.1, "C22": 260, "C23": 89.7, "C33": 260, "C44": 77.6, "C55": 68.3, "C66": 63.9}, "density_g_per_cm3": 4.82, "hydrostatic_bulk_modulus_GPa": 148, "bulk_modulus_bounds_GPa": [148, 148], "shear_modulus_bounds_GPa": [76.7, 78.7], "universal_anisotropy_index": 0.13, "bulk_over_shear_modulus": 1.9, "young_moduli_along_x_y_z_GPa": [249, 212, 221], "linear_compressibilities_along_x_y_z_per_TPa": [2.05, 2.25, 2.46], "longitudinal_sound_speed_km_per_s": 7.22, "transverse_sound_speed_km_per_s": 4.01, "mean_sound_speed_km_per_s": 4.47, "debye_temperature_K": 570, "minimum_lattice_thermal_conductivity_W_per_m_K": 1.6}, "structure": {"cell": {"a": 6.532, "b": 5.856, "c": 5.329}, "sites": [["Mg", "4b", 0.249, 0.1658, 0], ["Sn", "2a", 0, 0.3462, 0.4962], ["Ge", "2a", 0, 0.6665, 0.9935], ["N", "2a", 0, 0.364, 0.1066], ["N", "2a", 0, 0.6693, 0.6445], ["N", "4b", 0.2337, 0.824, 0.1063]], "relaxed_in": "r²SCAN", "starting_structure": "a calculated one from the Alexandria database"}, "ground_state": {"method": "r²SCAN", "program": "dft", "energy_above_hull_meV_per_atom": 19, "magnetic_order": "none"}, "run_times": {"this_property": ["r²SCAN relaxation in a fixed cell for the elastic constants, 7 runs (16 atoms, 96 k-points): from 8 s (3 steps) to 22 s (5 steps) on 16 vCPUs (AMD EPYC), summing to 2.0 min."]}}